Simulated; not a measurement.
{"formula": "Ni6SbSe2", "space_group": "I4mm", "property": "relaxed structure and formation energy", "method": {"name": "r²SCAN", "program": "dft", "known_error": "On magnetic metals in our tests, it missed measured formation enthalpies by 0.08 eV per atom and volumes by 2% on average. Its competing phases and elements may have used any of our builds. Put on one zero, their energies agreed within 0.13 meV per atom in nine of ten, but about one magnetic run in fifty ended in another state."}, "notes": ["A learned potential took the relaxation's first steps, and DFT finished it. No distortion of lower symmetry was looked for, except any that an order of spins or orbitals brings, so the crystal may be unstable against one.", "The values with spin–orbit coupling rest on a further run, with no atom moved and the spins started along c. All the others leave it out.", "The hull is built from a list of measured and predicted phases of these elements, in the same method. Most of those were relaxed by a learned potential and then loosely by DFT, which in a few left the potential's cell as it was.", "In our tests the cohesive energies of 22 transition metals missed by 0.4 eV per atom on average, and a compound carries its elements' errors in proportion.", "The states at the Fermi level are averaged over about 0.1 eV.", "A label such as Ni1 counts that element's sites, in the structure's order.", "The formation energy is relative to ferromagnetic fcc Ni, rhombohedral Sb and trigonal Se.", "Our list of phases has no other structure of this formula, so none was compared."], "caution": "Some of these results are doubtful; see the notes after them.", "values": {"formation_energy_eV_per_atom": -0.177, "energy_above_hull_meV_per_atom": 48, "cohesive_energy_eV_per_atom": 4.12, "band_gap_eV": 0.0, "states_at_fermi_level_per_eV_per_atom": 0.6, "unenhanced_sommerfeld_coefficient_mJ_per_K2_per_mol_of_atoms": 1.41, "density_g_per_cm3": 8.38, "volume_Å3_per_atom": 13.91, "magnetic_order": "ferromagnetic", "kind_of_order_is_decided_in_this_method": false, "net_moment_μB_per_formula_unit": 0.87, "formation_energy_with_spin_orbit_eV_per_atom": -0.174, "band_gap_with_spin_orbit_eV": 0.0, "dimensions_of_bonding": 3, "is_polar": true, "nearest_neighbours_Å": {"Ni–Se": 2.28, "Ni–Sb": 2.59, "Ni–Ni": 2.6}, "neighbours": {"Ni1": "8 Ni (4 at 2.60 and 4 at 2.62 Å) and 4 Sb at 2.61 Å [cuboctahedron]", "Ni2": "5 Se (1 at 2.28 and 4 at 2.62 Å) and 4 Ni at 2.60 Å", "Ni3": "2 Se at 2.32 Å (105° apart), 6 Ni (2 at 2.60 and 4 at 2.61 Å) and 2 Sb at 2.62 Å", "Ni4": "2 Se at 2.40 Å, 2 Sb at 2.59 Å and 8 Ni (2 at 2.60, 4 at 2.61 and 2 at 2.62 Å)", "Sb": "12 Ni (4 at 2.59, 4 at 2.61 and 4 at 2.62 Å) [cuboctahedron]", "Se1": "5 Ni (1 at 2.28 and 4 at 2.32 Å)", "Se2": "8 Ni (4 at 2.40 and 4 at 2.62 Å)"}, "shortest_distances_of_other_pairs_Å": {"Sb–Sb": 3.69}, "lowest_mixture_of_other_formulas": [{"formula": "Ni5SbSe2", "space_group": "I4/mmm", "share_of_atoms": 0.889, "formation_energy_eV_per_atom": -0.252, "structure_is_from": "Alexandria"}, {"formula": "Ni", "share_of_atoms": 0.111}], "energy_above_that_mixture_meV_per_atom": 48}, "structure": {"cell": {"a": 3.686, "c": 18.436}, "sites": [["Ni", "2a", 0, 0, 0], ["Ni", "2a", 0, 0, 0.3], ["Ni", "4b", 0, 0.5, 0.0992], ["Ni", "4b", 0, 0.5, 0.3991], ["Sb", "2a", 0, 0, 0.498], ["Se", "2a", 0, 0, 0.176], ["Se", "2a", 0, 0, 0.8158]], "relaxed_in": "r²SCAN", "before_relaxation": {"source": "a calculated one, made by putting other elements into a structure from the Materials Project or the Crystallography Open Database and relaxing it with the learned potential PET-OMat", "space_group": "I4mm", "cell": {"a": 3.697, "c": 18.659}, "sites": [["Ni", "2a", 0, 0, 0], ["Ni", "2a", 0, 0, 0.2998], ["Ni", "4b", 0, 0.5, 0.1001], ["Ni", "4b", 0, 0.5, 0.3989], ["Sb", "2a", 0, 0, 0.4991], ["Se", "2a", 0, 0, 0.1767], ["Se", "2a", 0, 0, 0.8138]]}}, "notes_on_the_results": {"notes": ["Through its 5 Se, Ni2 shares edges with 8 Ni, and corners with 16 Ni (Ni–Se–Ni 128 to 167°). Through its 2 Se, Ni3 shares corners with 8 Ni (Ni–Se–Ni 68 to 128°). Through its 2 Se, Ni4 shares edges with 2 Ni, and corners with 10 Ni (Ni–Se–Ni 66 to 128°). That count leaves out Sb.", "The magnetic order is undecided, since the lowest states are too close to rank with confidence. DFT often gives a metal weak moments that the real one lacks, so this one's may not be real.", "Its states at the Fermi level have no value with spin–orbit coupling, since the ground state and the further runs with it and without it don't all have the same net moment, which may or may not be the coupling's doing."]}, "run_times": {"relaxation_and_ground_state": ["r²SCAN single point, 6 runs (9 atoms): from 16 s (512 k-points, light settings) to 53 s (784 k-points, spin-polarised) on 4 vCPUs (AMD EPYC), summing to 3.6 min.", "r²SCAN single point, 3 runs (spin-polarised): from 27 s (18 atoms, 256 k-points, light settings) to 3.0 min (36 atoms, 144 k-points, light settings) on 16 vCPUs (AMD EPYC), summing to 4.2 min.", "r²SCAN relaxation (9 atoms, 288 k-points, spin-polarised, 5 steps): 15 s on 16 vCPUs (AMD EPYC).", "r²SCAN single point, 7 runs (spin-polarised, light settings): from 2.4 min (18 atoms, 256 k-points) to 16 min (36 atoms, 144 k-points) on 16 vCPUs (AMD EPYC), summing to 42 min.", "r²SCAN single point with band energies (9 atoms, 784 k-points, bands at 184 k-points, spin-polarised): 32 s on 16 vCPUs (AMD EPYC).", "r²SCAN single point with density of states (9 atoms, 144 k-points, 1,152-point k-mesh for the density of states, spin-polarised): 20 s on 16 vCPUs (AMD EPYC).", "r²SCAN+SOC single point with density of states (9 atoms, 144 k-points, 1,152-point k-mesh for the density of states): 37 s on 16 vCPUs (AMD EPYC).", "Together these used 13 vCPU-hours."]}}